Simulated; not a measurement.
{"formula": "SrCrCuAs2", "space_group": "I-4m2", "property": "relaxed structure and formation energy", "method": {"name": "r²SCAN", "program": "dft", "known_error": "On magnetic metals in our tests, it missed measured formation enthalpies by 0.08 eV per atom and volumes by 2% on average. Its competing phases and elements may have used any of our builds. Put on one zero, their energies agreed within 0.13 meV per atom in nine of ten, but about one magnetic run in fifty ended in another state."}, "notes": ["A learned potential took the relaxation's first steps, and DFT finished it. No distortion of lower symmetry was looked for, except any that an order of spins or orbitals brings, so the crystal may be unstable against one.", "The hull is built from a list of measured and predicted phases of these elements, in the same method. Most of those were relaxed by a learned potential and then loosely by DFT, which in a few left the potential's cell as it was.", "In our tests the cohesive energies of 22 transition metals missed by 0.4 eV per atom on average, and a compound carries its elements' errors in proportion.", "The states at the Fermi level are averaged over about 0.1 eV.", "Our list of phases has no other structure of this formula, so none was compared.", "r²SCAN puts the magnetic metals Cr, Fe and Co too low in energy beside many of their compounds, so one that has been made can seem unstable, most of all where that element is among its competing phases. In our tests, the formation energies of CoSb, Co₂P, Zr₂Co, HfCo₂, FeGe, FeSi and Cr₃Si lay about 0.1 to 0.2 eV per atom above measured ones, but those of Pt's alloys with Cr or Fe (CrPt₃, FePt, FePt₃ and Fe₃Pt) lay about as far below.", "r²SCAN can give a metal moments that are too large, or that the real one lacks, and can choose the wrong order."], "values": {"formation_energy_eV_per_atom": -0.673, "energy_above_hull_meV_per_atom": 55, "cohesive_energy_eV_per_atom": 3.66, "band_gap_eV": 0.0, "states_at_fermi_level_per_eV_per_atom": 0.38, "unenhanced_sommerfeld_coefficient_mJ_per_K2_per_mol_of_atoms": 0.9, "density_g_per_cm3": 5.71, "volume_Å3_per_atom": 20.52, "magnetic_order": "ferromagnetic", "kind_of_order_is_decided_in_this_method": true, "net_moment_μB_per_formula_unit": 3.0, "dimensions_of_bonding": 3, "is_polar": false, "nearest_neighbours_Å": {"Cr–As": 2.47, "Cu–As": 2.47, "Sr–As": 3.34}, "neighbours": {"Sr": "8 As at 3.34 Å [SrAs₈ cube]", "Cr": "4 As at 2.47 Å and 4 Cu at 2.88 Å [CrAs₄ tetrahedron]", "Cu": "4 As at 2.47 Å and 4 Cr at 2.88 Å [CuAs₄ tetrahedron]", "As": "2 Cr at 2.47 Å, 2 Cu at 2.47 Å and 4 Sr at 3.34 Å"}, "shortest_distances_of_other_pairs_Å": {"Sr–Cr": 3.71, "Sr–Cu": 3.71}, "lowest_mixture_of_other_formulas": [{"formula": "SrCuAs", "space_group": "P6_3/mmc", "share_of_atoms": 0.6, "formation_energy_eV_per_atom": -0.944, "structure_is_from": "the Materials Project"}, {"formula": "CrAs", "space_group": "P6_3/mmc", "share_of_atoms": 0.4, "formation_energy_eV_per_atom": -0.404, "structure_is_from": "the Materials Project"}], "energy_above_that_mixture_meV_per_atom": 55}, "structure": {"cell": {"a": 4.066, "c": 12.41}, "sites": [["Sr", "2a", 0, 0, 0], ["Cr", "2c", 0, 0.5, 0.25], ["Cu", "2d", 0, 0.5, 0.75], ["As", "4e", 0, 0, 0.3624]], "relaxed_in": "r²SCAN", "before_relaxation": {"source": "a guess, made by putting other elements into a known structure and scaling its cell", "space_group": "I-4m2", "cell": {"a": 4.04, "c": 12.32}, "sites": [["Sr", "2a", 0, 0, 0], ["Cr", "2c", 0, 0.5, 0.25], ["Cu", "2d", 0, 0.5, 0.75], ["As", "4e", 0, 0, 0.3578]]}}, "notes_on_the_results": {"notes": ["Through its 8 As, Sr shares faces with 4 Sr, edges with 4 Sr, 4 Cr and 4 Cu, and corners with 8 Cr and 8 Cu. Through its 4 As, Cr shares edges with 4 Sr and 4 Cu, and corners with 8 Sr and 4 Cr (Cr–As–Cr 111°). Through its 4 As, Cu shares edges with 4 Sr and 4 Cr, and corners with 8 Sr and 4 Cu (Cu–As–Cu 111°).", "The formation energy is relative to fcc Sr (ferromagnetic in r²SCAN, unlike the real metal; the moments lower that metal by about 8 meV per Sr atom), antiferromagnetic bcc Cr, fcc Cu and black As (not its usual form)."]}, "run_times": {"relaxation_and_ground_state": ["The learned potential PET-OMat, first guess at the structure, which DFT may not use (5 atoms): 11 s on 4 vCPUs (AMD EPYC).", "r²SCAN single point, 5 runs (spin-polarised): from 8 s (5 atoms, 100 k-points) to 28 s (10 atoms, 256 k-points, light settings) on 4 vCPUs (AMD EPYC), summing to 94 s.", "r²SCAN single point, 4 runs (spin-polarised): from 11 s (10 atoms, 432 k-points) to 54 s (20 atoms, 144 k-points, light settings) on 16 vCPUs (AMD EPYC), summing to 97 s.", "r²SCAN relaxation (5 atoms, 400 k-points, spin-polarised, 5 steps): 23 s on 4 vCPUs (AMD EPYC).", "r²SCAN relaxation (10 atoms, 243 k-points, spin-polarised, 5 steps): 16 s on 16 vCPUs (AMD EPYC).", "r²SCAN single point with band energies (5 atoms, 864 k-points, bands at 187 k-points, spin-polarised): 17 s on 16 vCPUs (AMD EPYC).", "r²SCAN single point with band energies (5 atoms, 864 k-points, bands at 15 k-points, spin-polarised): 24 s on 4 vCPUs (AMD EPYC).", "Together these used 45 vCPU-minutes."]}}